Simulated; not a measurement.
{"material": "amorphous SiO₂/largely crystalline HfO₂ with an oxide layer of 50% Ga and 50% Sc, at 3.6×10¹⁴ cations/cm²", "family": "thinner and thicker dipole layers between amorphous silica and largely crystalline hafnia", "design": {"dopant": "Sc", "codopant": "Ga", "share": 50, "cations": 4}, "added_cations_1e14_per_cm2": {"Ga": 1.81, "Sc": 1.81}, "method": "Learned potentials made this structure. NEP89 quenched the two films, and PET-MAD relaxed them, and then, with every mass set to 25 u, melted the middle of the stack at 5000 K, held it at 3200 K for 4.5 ps, cooled it to 1400 K in 9 ps and then to 100 K, and relaxed it. r²SCAN at 500 eV (PAW, Γ point, dipole correction) then relaxed it for up to 12 steps, towards 0.12 eV/Å. Atoms tagged 0 stayed where the potentials put them, and those tagged 2 moved as one body. The undoped stacks' and crystalline oxides' values were calculated beforehand in the DFT code, with the same PAW files. A threshold shift is the vacuum step of a blank, which is the same stack with a layer of HfO₂, less this stack's. The blank's layer has as many cations as this one. What HSE06 adds to the blank is taken from a blank with eight. No cell was tested for whether bonds still join the silica to the hafnia.", "check_against_measurements": "At this dose the method failed its check. With La, Al and Y, mean shifts from the blank were 0.165 V off, where predicting no shift gives 0.166, though the three came out in the measured order. From the stack with no layer, which wasn't the check's zero, they were 0.05 V off. The measured values were interpolated or scaled from other doses, and the other elements and quantities are unchecked at this one. No measured shift was compared for Ga. Measured with Sc alone, in other stacks: −0.05 V for a whole film of its oxide, with fixed charge taken out (Adachi et al., ECS Transactions 11(4), 157, 2007).", "limits": "There is no silicon channel, gate metal or fixed charge, and the layer was put at the interface by hand. The potentials have no explicit long-range electrostatics. PET-MAD's energies favour large dipoles more than r²SCAN's do, so it probably exaggerates differences between layers. The slab's free faces can set its gap. The melt's height is fixed by an assumed volume for each oxide, which the added thickness mostly repeats.", "note": "This is one small glass. Its step scatters from glass to glass by 0.6 to 1.2 V, depending on the layer, so only the mean of many is a prediction. A state's shares are as the DFT code divides it among the atoms, and another division would give other shares.", "zero_of_the_shifts": "The blank only adds HfO₂ to HfO₂, which should shift nothing, yet its vacuum step lies 0.21 ± 0.05 V from that of the stack with no layer, for an unknown cause. So the zero of these shifts is unsure by about that much, and those from the blank were mostly more negative than the measured ones. This layer's mean shift is negative from the blank and positive from the stack with no layer, so the calculation doesn't show which way it moves a threshold.", "threshold_shift_of_all_cells_V": {"mean": -0.055, "standard_error": 0.077, "cells": 127, "mean_from_the_stack_with_no_layer": 0.153}, "r2SCAN": {"vacuum_step_hafnia_less_silica_eV": -1.531, "slab_gap_eV": 4.056, "highest_filled_state_shares": {"O": 0.95, "Si": 0.03, "Hf": 0.0, "Ga": 0.0, "Sc": 0.02}, "lowest_empty_state_shares": {"O": 0.47, "Si": 0.02, "Hf": 0.36, "Ga": 0.13, "Sc": 0.02}, "threshold_shift_V": 0.157, "largest_force_left_eV_per_angstrom": 0.296, "dopants": {"Ga": {"effective_coordination_number": 3.84, "oxygen_bond_angstrom": 1.824, "share_of_its_oxygens_on_Si": 0.5, "share_of_its_oxygens_on_Hf": 0.5}, "Sc": {"effective_coordination_number": 5.19, "oxygen_bond_angstrom": 2.096, "share_of_its_oxygens_on_Si": 0.7, "share_of_its_oxygens_on_Hf": 0.5}}, "Si_O_Si_bridges": 42, "oxygens_on_one_Si": 12, "O_O_bonds": 0}, "structure_from_the_learned_potentials": {"cell_angstrom": [10.5, 10.5, 28.0], "elements": "O O O O Si O Si O O O O O Si O O Si Si Si O Si Si O O O Si O Si O O Si O O O Si O O O O O Si Si O O Si O O O O O Si Si O O O O O O Si Si O Si O O O Si Si O O Si O O Si O Hf Hf O O O O O O O O O O O O Hf O O Hf Hf O O O Hf Hf O O Hf O Hf Hf O Hf Hf Hf Hf O O Hf O Hf O O O O O O O O O O Hf O O O O Hf Hf Hf Hf O O O O Hf O Hf O O Hf O O O Ga O Sc O O O Ga Sc O", "tags": "0100111100100001010001101111000100100000111011001000101111110001101011012121122222111221122212221112111211211122221211112111212221121222222121111111111111", "positions_angstrom": [[7.958, 3.794, 7.856], [5.954, 8.686, 10.395], [5.118, 6.359, 5.556], [9.864, 5.05, 6.305], [2.902, 9.751, 9.736], [0.847, 2.904, 10.042], [4.486, 3.822, 10.607], [5.08, 8.951, 13.079], [9.252, 0.925, 8.007], [0.346, 1.408, 5.874], [5.698, 0.439, 11.693], [6.62, 9.999, 7.87], [1.799, 3.466, 8.818], [5.679, 4.941, 7.645], [5.818, 0.955, 5.697], [0.441, 6.802, 11.894], [1.825, 1.175, 6.552], [8.36, 3.47, 13.165], [1.164, 7.209, 6.763], [4.845, 2.131, 6.248], [5.746, 4.946, 6.012], [5.967, 3.7, 9.89], [9.922, 3.536, 13.466], [1.703, 10.051, 6.558], [1.006, 1.347, 10.671], [5.195, 4.072, 14.217], [8.066, 6.053, 11.863], [7.741, 2.011, 12.713], [5.318, 7.782, 7.886], [0.31, 5.913, 7.337], [3.46, 8.271, 6.211], [2.665, 4.034, 13.584], [8.858, 8.914, 9.036], [5.643, 9.071, 8.819], [3.403, 9.205, 11.205], [2.117, 8.838, 8.636], [7.311, 4.863, 5.547], [4.976, 3.59, 5.496], [1.847, 2.175, 7.84], [2.095, 8.552, 7.038], [9.325, 7.474, 9.586], [1.285, 7.902, 12.723], [7.894, 0.541, 10.414], [9.296, 1.217, 6.378], [8.004, 4.447, 11.893], [3.282, 3.769, 9.478], [4.357, 10.012, 9.137], [9.771, 6.56, 8.362], [8.157, 6.667, 10.374], [6.4, 3.652, 8.329], [5.002, 7.804, 6.286], [8.697, 2.614, 5.802], [0.053, 7.682, 10.589], [8.28, 0.032, 5.828], [10.376, 0.278, 10.23], [7.756, 9.901, 12.965], [4.414, 5.082, 11.683], [9.044, 0.028, 9.373], [4.989, 9.481, 11.515], [1.057, 5.403, 11.57], [6.719, 10.214, 6.233], [3.318, 1.574, 5.974], [5.481, 2.404, 7.758], [0.393, 7.503, 15.064], [1.087, 8.659, 14.114], [8.514, 4.124, 6.36], [2.307, 0.7, 9.965], [6.064, 8.851, 5.608], [7.3, 0.645, 11.937], [6.866, 6.635, 12.725], [1.253, 4.799, 8.069], [4.137, 4.018, 12.981], [6.272, 2.367, 20.681], [8.571, 9.233, 18.433], [7.737, 2.364, 22.073], [9.76, 9.502, 16.761], [10.001, 4.126, 18.906], [1.019, 5.867, 20.684], [1.019, 9.372, 20.68], [1.022, 2.37, 20.69], [8.995, 9.38, 20.483], [3.783, 7.621, 22.439], [7.749, 0.766, 18.361], [7.716, 3.803, 17.66], [2.244, 6.59, 17.504], [6.589, 4.112, 22.503], [3.746, 9.381, 20.484], [0.782, 0.484, 17.24], [7.025, 9.218, 17.071], [3.781, 4.119, 22.45], [5.159, 7.615, 20.974], [7.742, 5.864, 22.072], [7.816, 4.212, 14.554], [1.344, 7.62, 22.492], [8.997, 2.368, 20.491], [5.153, 0.617, 20.973], [6.213, 4.208, 15.898], [8.207, 8.062, 14.779], [5.32, 2.48, 16.756], [10.403, 0.62, 20.975], [4.998, 0.584, 18.805], [6.129, 7.37, 17.072], [3.63, 9.599, 18.281], [6.594, 7.615, 22.499], [3.64, 5.559, 18.342], [6.285, 0.64, 16.959], [7.742, 9.369, 22.069], [3.946, 2.51, 18.348], [10.263, 0.549, 18.892], [2.488, 9.138, 14.737], [2.491, 5.867, 22.069], [6.269, 9.366, 20.684], [2.49, 2.368, 22.078], [9.029, 4.119, 22.446], [2.651, 3.896, 17.996], [1.338, 0.617, 22.502], [9.896, 5.918, 16.747], [4.691, 7.747, 18.58], [1.839, 9.174, 17.524], [7.412, 5.964, 16.352], [9.028, 0.616, 22.448], [10.11, 7.726, 18.811], [10.178, 2.006, 16.724], [8.665, 5.568, 18.253], [6.586, 0.617, 22.498], [2.569, 0.998, 17.994], [3.78, 0.62, 22.446], [1.341, 4.121, 22.504], [10.406, 7.62, 20.971], [9.045, 2.418, 18.298], [0.668, 7.532, 17.083], [10.405, 4.117, 20.978], [7.589, 7.345, 18.57], [8.996, 5.87, 20.487], [9.034, 7.621, 22.44], [3.749, 5.865, 20.487], [2.49, 9.372, 22.068], [3.746, 2.372, 20.492], [5.154, 4.114, 20.978], [5.53, 7.776, 15.167], [6.27, 5.863, 20.687], [8.773, 9.965, 14.835], [4.554, 9.938, 16.459], [4.294, 2.757, 11.859], [4.972, 5.602, 16.822], [4.226, 8.992, 14.815], [7.514, 0.875, 15.454], [9.004, 6.141, 14.933], [9.46, 6.513, 12.714], [5.052, 4.101, 18.97], [1.138, 1.619, 12.207], [6.69, 8.134, 13.654], [1.112, 3.604, 12.49], [0.132, 9.98, 14.189]]}, "structure_after_r2SCAN": {"cell_angstrom": [10.5, 10.5, 28.0], "elements": "O O O O Si O Si O O O O O Si O O Si Si Si O Si Si O O O Si O Si O O Si O O O Si O O O O O Si Si O O Si O O O O O Si Si O O O O O O Si Si O Si O O O Si Si O O Si O O Si O Hf Hf O O O O O O O O O O O O Hf O O Hf Hf O O O Hf Hf O O Hf O Hf Hf O Hf Hf Hf Hf O O Hf O Hf O O O O O O O O O O Hf O O O O Hf Hf Hf Hf O O O O Hf O Hf O O Hf O O O Ga O Sc O O O Ga Sc O", "tags": "0100111100100001010001101111000100100000111011001000101111110001101011012121122222111221122212221112111211211122221211112111212221121222222121111111111111", "positions_angstrom": [[7.958, 3.794, 7.856], [5.98, 8.615, 10.367], [5.118, 6.359, 5.556], [9.864, 5.05, 6.305], [2.927, 9.698, 9.777], [0.89, 2.861, 10.062], [4.452, 3.742, 10.576], [5.143, 8.574, 13.081], [9.252, 0.925, 8.007], [0.346, 1.408, 5.874], [5.78, 0.229, 11.884], [6.62, 9.999, 7.87], [1.799, 3.466, 8.818], [5.679, 4.941, 7.645], [5.818, 0.955, 5.697], [0.364, 6.691, 11.794], [1.825, 1.175, 6.552], [8.374, 3.304, 13.025], [1.164, 7.209, 6.763], [4.845, 2.131, 6.248], [5.746, 4.946, 6.012], [5.948, 3.689, 9.892], [9.854, 3.756, 13.565], [1.703, 10.051, 6.558], [0.946, 1.299, 10.697], [5.054, 3.573, 14.175], [8.071, 5.79, 11.642], [7.906, 1.81, 12.643], [5.318, 7.782, 7.886], [0.31, 5.913, 7.337], [3.46, 8.271, 6.211], [2.566, 3.883, 13.526], [8.858, 8.914, 9.036], [5.643, 9.071, 8.819], [3.474, 9.106, 11.22], [2.117, 8.838, 8.636], [7.311, 4.863, 5.547], [4.976, 3.59, 5.496], [1.847, 2.175, 7.84], [2.095, 8.552, 7.038], [9.285, 7.466, 9.554], [1.214, 7.738, 12.678], [7.79, 0.519, 10.297], [9.296, 1.217, 6.378], [8.204, 4.174, 11.636], [3.285, 3.799, 9.425], [4.357, 10.012, 9.137], [9.771, 6.56, 8.362], [8.118, 6.572, 10.238], [6.4, 3.652, 8.329], [5.002, 7.804, 6.286], [8.697, 2.614, 5.802], [0.0, 7.665, 10.568], [8.28, 0.032, 5.828], [10.31, 0.268, 10.23], [8.076, 9.724, 12.709], [4.362, 4.902, 11.751], [9.006, 0.022, 9.34], [5.065, 9.297, 11.578], [1.038, 5.327, 11.428], [6.719, 10.214, 6.233], [3.318, 1.574, 5.974], [5.481, 2.404, 7.758], [0.253, 7.017, 14.927], [0.99, 8.273, 14.159], [8.514, 4.124, 6.36], [2.273, 0.607, 10.098], [6.064, 8.851, 5.608], [7.407, 0.46, 11.884], [6.715, 6.106, 12.397], [1.253, 4.799, 8.069], [4.039, 3.74, 12.937], [6.08, 1.724, 20.513], [8.41, 8.615, 18.273], [7.545, 1.722, 21.906], [9.588, 8.796, 16.65], [9.844, 3.498, 18.739], [0.827, 5.224, 20.516], [0.828, 8.729, 20.513], [0.83, 1.727, 20.523], [8.803, 8.737, 20.316], [3.591, 6.978, 22.272], [7.588, 0.151, 18.198], [7.602, 3.188, 17.453], [2.207, 6.024, 17.206], [6.397, 3.47, 22.335], [3.554, 8.738, 20.317], [0.594, -0.186, 16.943], [6.883, 8.592, 16.911], [3.59, 3.476, 22.283], [4.967, 6.972, 20.807], [7.55, 5.221, 21.905], [7.609, 3.907, 14.337], [1.152, 6.977, 22.325], [8.806, 1.725, 20.324], [4.961, -0.026, 20.805], [6.124, 3.638, 15.83], [7.967, 7.544, 14.542], [5.178, 1.868, 16.623], [10.211, -0.023, 20.808], [4.793, -0.031, 18.661], [5.979, 6.772, 16.997], [3.433, 8.965, 18.149], [6.403, 6.972, 22.331], [3.475, 4.932, 18.185], [6.117, 0.026, 16.833], [7.55, 8.726, 21.902], [3.736, 1.873, 18.159], [10.131, -0.055, 18.687], [2.392, 8.629, 14.84], [2.3, 5.224, 21.902], [6.077, 8.724, 20.517], [2.298, 1.726, 21.91], [8.837, 3.476, 22.279], [2.456, 3.298, 17.863], [1.146, -0.026, 22.334], [9.827, 5.286, 16.575], [4.534, 7.122, 18.476], [1.592, 8.544, 17.61], [7.329, 5.431, 16.26], [8.837, -0.026, 22.28], [9.924, 6.983, 18.655], [9.963, 1.344, 16.507], [8.562, 4.994, 18.088], [6.394, -0.026, 22.331], [2.423, 0.362, 17.62], [3.588, -0.023, 22.279], [1.149, 3.478, 22.337], [10.215, 6.977, 20.803], [8.92, 1.786, 18.123], [0.558, 6.91, 16.954], [10.214, 3.474, 20.811], [7.41, 6.737, 18.48], [8.804, 5.227, 20.319], [8.842, 6.978, 22.272], [3.557, 5.222, 20.319], [2.299, 8.729, 21.9], [3.555, 1.729, 20.325], [4.962, 3.471, 20.81], [5.213, 6.992, 15.042], [6.078, 5.22, 20.52], [8.586, 9.433, 14.617], [4.468, 9.252, 16.373], [4.161, 2.574, 11.715], [4.9, 4.964, 16.762], [4.126, 8.426, 14.722], [7.28, 0.246, 15.271], [8.991, 5.545, 14.778], [9.373, 6.351, 12.54], [4.86, 3.447, 18.809], [0.918, 1.601, 12.238], [6.391, 7.268, 13.651], [1.021, 3.584, 12.429], [0.117, 9.632, 14.446]]}, "run_times": ["melt and quench of 2 cells with the learned potential PET-MAD, 64 runs (154 atoms): 1,962 to 5,348 s each on 4 vCPUs (AMD EPYC, Intel Xeon).", "r²SCAN relaxation, 128 runs (154 atoms): 89 to 797 s each on 16 vCPUs (AMD EPYC, Intel Xeon).", "HSE06 single point, 4 runs (154 atoms): 390 to 873 s each on 16 vCPUs (AMD EPYC, Intel Xeon)."]}